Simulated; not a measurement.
{"material": "amorphous SiO₂/largely crystalline HfO₂ with an oxide layer of 75% Ba and 25% V", "family": "dipole layers between amorphous silica and largely crystalline hafnia", "design": {"dopant": "V", "codopant": "Ba", "share": 75}, "added_cations_1e14_per_cm2": {"Ba": 5.44, "V": 1.81}, "method": "Learned potentials made this structure. NEP89 quenched the two films, and PET-MAD relaxed them, and then, with every mass set to 25 u, melted the middle of the stack at 5000 K, held it at 3200 K for 4.5 ps, cooled it to 1400 K in 9 ps and then to 100 K, and relaxed it. r²SCAN at 500 eV (PAW, Γ point, dipole correction) then relaxed it for up to 12 steps, towards 0.12 eV/Å. Atoms tagged 0 stayed where the potentials put them, and those tagged 2 moved as one body. The undoped stacks' and crystalline oxides' values were calculated beforehand in the DFT code, with the same PAW files. A threshold shift is the vacuum step of a blank, which is the same stack with a layer of HfO₂, less this stack's.", "check_against_measurements": "This method missed its check: for six elements, differences between mean shifts were 0.32 V off, where 0.25 was allowed and predicting no change gives 0.44. That supports a large change's direction, and not its size. The other quantities are unchecked. No measured shift was compared for Ba. No measured shift was compared for V.", "limits": "There is no silicon channel, gate metal or fixed charge, and the layer was put at the interface by hand. The potentials have no explicit long-range electrostatics. PET-MAD's energies favour large dipoles more than r²SCAN's do, so it probably exaggerates differences between layers. The slab's free faces can set its gap. The melt's height is fixed by an assumed volume for each oxide, which the added thickness mostly repeats.", "note": "This is one small glass. Its step scatters from glass to glass by 0.6 to 1.2 V, depending on the layer, so only the mean of many is a prediction. A state's shares are as the DFT code divides it among the atoms, and another division would give other shares.", "zero_of_the_shifts": "The blank only adds HfO₂ to HfO₂, which should shift nothing, yet its vacuum step lies 0.26 ± 0.05 V from that of the stack with no layer, for an unknown cause. So the zero of these shifts is unsure by about that much, and those from the blank were mostly more negative than the measured ones.", "threshold_shift_of_all_cells_V": {"mean": -1.229, "standard_error": 0.091, "cells": 128, "mean_from_the_stack_with_no_layer": -0.965}, "r2SCAN": {"vacuum_step_hafnia_less_silica_eV": -2.044, "slab_gap_eV": 1.461, "highest_filled_state_shares": {"O": 0.92, "Si": 0.04, "Hf": 0.0, "Ba": 0.03, "V": 0.0}, "lowest_empty_state_shares": {"O": 0.28, "Si": 0.0, "Hf": 0.02, "Ba": 0.02, "V": 0.68}, "threshold_shift_V": 0.4, "largest_force_left_eV_per_angstrom": 0.103, "dopants": {"Ba": {"effective_coordination_number": 5.68, "oxygen_bond_angstrom": 2.704, "share_of_its_oxygens_on_Si": 0.36, "share_of_its_oxygens_on_Hf": 0.52}, "V": {"effective_coordination_number": 3.88, "oxygen_bond_angstrom": 1.716, "share_of_its_oxygens_on_Si": 0.12, "share_of_its_oxygens_on_Hf": 0.5}}, "Si_O_Si_bridges": 45, "oxygens_on_one_Si": 6, "O_O_bonds": 0}, "structure_from_the_learned_potentials": {"cell_angstrom": [10.5, 10.5, 30.0], "elements": "O Si Si O O Si Si O O Si O O Si O O O O O Si O O O O O O O O O Si O O Si O O O Si Si O O O Si O O O Si O O Si O O Si Si Si O Si O O O O Si O O Si Si Si O Si Si O O O O O O Hf O Hf Hf O O O O Hf Hf O Hf O O O O O O Hf Hf O O Hf Hf O O Hf O O Hf Hf O O O O Hf Hf O O Hf O O Hf O O O O O Hf O O Hf O Hf O Hf O O O O Hf O O O Hf O O O O Hf O Ba O Ba O O Ba O O O O O O Ba V O V Ba Ba", "tags": "0111010000010110100011110101010100000000111101111010001110010101110110011122112221212211122212112211221222211112112111221212121112222212112211211111111111111111111", "positions_angstrom": [[0.079, 10.281, 7.781], [7.502, 3.102, 11.725], [6.925, 5.733, 10.664], [1.197, 3.476, 9.972], [1.404, 2.57, 7.577], [6.53, 3.247, 9.157], [5.028, 10.358, 7.145], [2.867, 2.865, 5.467], [10.083, 4.404, 7.801], [9.795, 4.608, 6.189], [2.537, 8.238, 8.549], [7.699, 2.695, 10.167], [1.362, 2.436, 5.956], [8.73, 8.247, 11.988], [4.642, 0.456, 11.151], [9.0, 10.304, 5.622], [7.841, 6.899, 10.068], [5.268, 10.115, 8.724], [1.043, 3.939, 8.377], [8.203, 4.44, 5.838], [8.726, 9.148, 9.329], [5.748, 6.403, 11.505], [0.813, 9.124, 10.246], [1.026, 6.554, 10.221], [4.459, 1.349, 6.842], [10.352, 10.192, 12.554], [0.972, 0.906, 5.565], [4.31, 8.319, 10.465], [0.024, 10.211, 6.143], [0.812, 3.074, 12.562], [4.045, 9.175, 6.612], [4.748, 2.076, 11.15], [6.815, 3.069, 7.621], [0.403, 8.743, 5.622], [2.076, 5.134, 7.982], [9.358, 0.05, 8.833], [3.682, 5.298, 8.204], [0.218, 3.483, 5.428], [10.279, 6.094, 5.739], [7.656, 1.917, 5.502], [4.198, 6.762, 11.011], [10.308, 7.92, 14.037], [7.664, 4.755, 11.791], [3.34, 2.819, 11.543], [0.621, 7.326, 6.362], [3.913, 5.66, 9.789], [5.98, 2.628, 12.126], [5.163, 9.66, 10.281], [6.651, 9.304, 10.838], [2.228, 7.192, 6.152], [9.419, 9.039, 13.27], [4.264, 2.882, 6.313], [7.805, 0.562, 6.367], [8.265, 0.832, 7.912], [0.441, 10.453, 11.05], [5.17, 2.524, 9.65], [6.47, 4.837, 9.42], [6.435, 10.212, 6.363], [4.238, 3.925, 7.57], [9.962, 3.071, 13.515], [4.31, 6.599, 7.45], [9.777, 4.523, 14.172], [3.308, 7.849, 7.16], [1.738, 2.612, 11.251], [1.124, 7.786, 9.267], [9.838, 0.799, 10.17], [7.058, 3.302, 6.05], [7.976, 8.435, 10.55], [3.322, 6.659, 12.291], [5.545, 3.432, 5.433], [0.199, 7.421, 7.947], [8.662, 2.544, 12.683], [9.8, 7.248, 20.802], [4.533, 3.752, 20.878], [4.257, 3.784, 23.046], [0.375, 3.787, 24.52], [5.979, 9.03, 20.402], [3.319, 7.323, 19.163], [5.672, 5.539, 22.563], [3.142, 5.534, 22.758], [2.816, 0.283, 24.568], [7.348, 5.365, 18.769], [6.92, 2.033, 24.146], [0.677, 5.587, 20.436], [8.394, 5.534, 22.758], [6.921, 9.033, 24.146], [7.351, 2.032, 18.869], [1.838, 0.288, 20.723], [5.221, 5.757, 15.511], [8.066, 7.282, 24.57], [5.626, 3.787, 24.518], [5.669, 2.037, 22.56], [3.278, 3.834, 19.228], [1.672, 9.032, 24.147], [7.366, 9.137, 18.79], [9.798, 3.829, 20.917], [1.671, 5.533, 24.148], [4.258, 7.284, 23.047], [8.579, 7.388, 16.914], [9.885, 5.437, 18.83], [1.671, 2.033, 24.146], [0.375, 0.287, 24.519], [2.142, 2.039, 18.855], [9.508, 3.784, 23.046], [9.507, 7.286, 23.046], [0.374, 7.288, 24.522], [0.42, 2.038, 22.562], [3.391, 7.247, 17.069], [9.805, 0.25, 20.895], [8.535, 7.214, 18.926], [5.988, 5.535, 20.434], [3.144, 9.033, 22.758], [1.654, 1.005, 11.163], [8.577, 3.736, 19.285], [8.066, 0.283, 24.569], [1.82, 3.808, 20.672], [8.59, 0.306, 19.257], [7.078, 0.285, 20.68], [2.816, 7.281, 24.57], [3.143, 2.036, 22.757], [7.076, 7.274, 20.452], [8.393, 9.035, 22.758], [3.282, 0.318, 19.318], [2.817, 3.783, 24.571], [4.619, 9.154, 18.896], [9.507, 0.285, 23.045], [4.535, 0.332, 20.899], [5.949, 2.031, 20.446], [9.876, 9.023, 18.898], [4.256, 0.285, 23.045], [5.624, 0.288, 24.519], [0.422, 5.538, 22.563], [8.393, 2.035, 22.756], [5.624, 7.287, 24.521], [0.688, 9.015, 20.432], [0.421, 9.037, 22.562], [2.097, 9.138, 18.799], [4.563, 7.334, 20.854], [6.922, 5.533, 24.147], [5.672, 9.037, 22.563], [1.849, 7.33, 20.622], [7.082, 3.763, 20.708], [8.067, 3.783, 24.57], [0.752, 2.053, 20.476], [8.731, 3.296, 16.948], [5.983, 3.63, 16.924], [4.639, 2.063, 18.855], [7.946, 6.363, 14.27], [8.973, 0.419, 17.037], [7.187, 1.687, 15.509], [1.062, 6.092, 12.558], [2.313, 5.777, 15.111], [4.621, 5.526, 18.982], [3.413, 4.244, 17.009], [9.885, 2.057, 19.036], [8.277, 9.438, 14.328], [10.051, 2.036, 14.829], [6.774, 9.35, 16.331], [3.631, 5.805, 16.138], [2.067, 5.555, 18.88], [8.733, 1.819, 16.061], [0.684, 4.364, 16.623], [0.314, 8.738, 16.449]]}, "structure_after_r2SCAN": {"cell_angstrom": [10.5, 10.5, 30.0], "elements": "O Si Si O O Si Si O O Si O O Si O O O O O Si O O O O O O O O O Si O O Si O O O Si Si O O O Si O O O Si O O Si O O Si Si Si O Si O O O O Si O O Si Si Si O Si Si O O O O O O Hf O Hf Hf O O O O Hf Hf O Hf O O O O O O Hf Hf O O Hf Hf O O Hf O O Hf Hf O O O O Hf Hf O O Hf O O Hf O O O O O Hf O O Hf O Hf O Hf O O O O Hf O O O Hf O O O O Hf O Ba O Ba O O Ba O O O O O O Ba V O V Ba Ba", "tags": "0111010000010110100011110101010100000000111101111010001110010101110110011122112221212211122212112211221222211112112111221212121112222212112211211111111111111111111", "positions_angstrom": [[0.079, 10.281, 7.781], [7.541, 3.051, 11.696], [6.957, 5.702, 10.662], [1.236, 3.47, 9.96], [1.404, 2.57, 7.577], [6.541, 3.221, 9.152], [5.028, 10.358, 7.145], [2.867, 2.865, 5.467], [10.083, 4.404, 7.801], [9.795, 4.608, 6.189], [2.537, 8.238, 8.549], [7.724, 2.659, 10.137], [1.362, 2.436, 5.956], [8.764, 8.297, 11.93], [4.682, 0.405, 11.177], [9.0, 10.304, 5.622], [7.888, 6.858, 10.067], [5.268, 10.115, 8.724], [1.043, 3.939, 8.377], [8.203, 4.44, 5.838], [8.719, 9.131, 9.271], [5.787, 6.392, 11.491], [0.798, 9.074, 10.208], [1.076, 6.506, 10.183], [4.459, 1.349, 6.842], [10.532, 10.146, 12.534], [0.972, 0.906, 5.565], [4.324, 8.297, 10.446], [0.024, 10.211, 6.143], [0.884, 2.957, 12.493], [4.045, 9.175, 6.612], [4.795, 2.023, 11.14], [6.815, 3.069, 7.621], [0.403, 8.743, 5.622], [2.076, 5.134, 7.982], [9.358, 0.05, 8.833], [3.682, 5.298, 8.204], [0.218, 3.483, 5.428], [10.279, 6.094, 5.739], [7.656, 1.917, 5.502], [4.236, 6.746, 11.002], [10.386, 7.795, 13.883], [7.684, 4.702, 11.781], [3.389, 2.764, 11.531], [0.621, 7.326, 6.362], [3.932, 5.643, 9.789], [6.028, 2.561, 12.12], [5.186, 9.629, 10.265], [6.668, 9.26, 10.81], [2.228, 7.192, 6.152], [9.551, 8.998, 13.187], [4.264, 2.882, 6.313], [7.805, 0.562, 6.367], [8.265, 0.832, 7.912], [0.504, 10.417, 10.996], [5.196, 2.467, 9.638], [6.471, 4.805, 9.435], [6.435, 10.212, 6.363], [4.238, 3.925, 7.57], [10.034, 2.98, 13.422], [4.31, 6.599, 7.45], [9.859, 4.433, 14.072], [3.308, 7.849, 7.16], [1.804, 2.549, 11.176], [1.137, 7.752, 9.25], [9.836, 0.756, 10.195], [7.058, 3.302, 6.05], [7.999, 8.412, 10.501], [3.376, 6.663, 12.292], [5.545, 3.432, 5.433], [0.199, 7.421, 7.947], [8.714, 2.468, 12.621], [9.986, 7.24, 20.564], [4.722, 3.746, 20.628], [4.467, 3.785, 22.795], [0.585, 3.788, 24.27], [6.139, 9.029, 20.155], [3.49, 7.321, 18.912], [5.883, 5.54, 22.312], [3.353, 5.535, 22.507], [3.027, 0.284, 24.318], [7.489, 5.347, 18.531], [7.131, 2.034, 23.896], [0.844, 5.584, 20.177], [8.604, 5.535, 22.507], [7.132, 9.033, 23.896], [7.498, 2.009, 18.647], [2.025, 0.287, 20.475], [5.341, 5.626, 15.233], [8.276, 7.283, 24.319], [5.836, 3.788, 24.267], [5.88, 2.038, 22.31], [3.449, 3.83, 18.995], [1.882, 9.032, 23.897], [7.506, 9.135, 18.568], [9.983, 3.824, 20.662], [1.882, 5.534, 23.898], [4.468, 7.285, 22.796], [8.658, 7.378, 16.702], [10.035, 5.424, 18.582], [1.882, 2.034, 23.895], [0.586, 0.288, 24.269], [2.289, 2.039, 18.588], [9.719, 3.785, 22.795], [9.718, 7.286, 22.796], [0.585, 7.289, 24.272], [0.631, 2.039, 22.312], [3.639, 7.209, 16.831], [10.004, 0.253, 20.647], [8.684, 7.205, 18.695], [6.16, 5.523, 20.183], [3.354, 9.034, 22.507], [1.739, 0.951, 10.995], [8.728, 3.728, 19.045], [8.277, 0.284, 24.318], [1.997, 3.808, 20.42], [8.741, 0.29, 19.044], [7.256, 0.277, 20.472], [3.026, 7.282, 24.32], [3.353, 2.037, 22.506], [7.245, 7.266, 20.213], [8.604, 9.035, 22.507], [3.439, 0.314, 19.073], [3.028, 3.784, 24.321], [4.777, 9.156, 18.637], [9.717, 0.286, 22.794], [4.715, 0.323, 20.642], [6.118, 2.02, 20.2], [10.018, 8.999, 18.675], [4.467, 0.286, 22.794], [5.835, 0.289, 24.268], [0.633, 5.539, 22.313], [8.604, 2.036, 22.506], [5.835, 7.288, 24.271], [0.868, 9.01, 20.178], [0.632, 9.038, 22.311], [2.251, 9.135, 18.54], [4.742, 7.343, 20.602], [7.132, 5.534, 23.897], [5.882, 9.038, 22.312], [2.028, 7.325, 20.37], [7.263, 3.752, 20.476], [8.278, 3.784, 24.32], [0.92, 2.051, 20.215], [8.816, 3.244, 16.733], [6.101, 3.538, 16.661], [4.791, 2.053, 18.609], [8.066, 6.306, 14.218], [9.065, 0.369, 16.875], [7.28, 1.605, 15.315], [1.143, 5.942, 12.477], [2.418, 5.681, 14.953], [4.773, 5.526, 18.754], [3.574, 4.195, 16.809], [10.044, 2.053, 18.785], [8.528, 9.494, 14.315], [10.185, 1.943, 14.715], [6.812, 9.341, 16.13], [3.778, 5.744, 15.919], [2.22, 5.555, 18.62], [8.823, 1.745, 15.886], [0.85, 4.214, 16.442], [0.358, 8.822, 16.199]]}, "run_times": ["melt and quench of 2 cells with the learned potential PET-MAD, 64 runs (163 atoms): 2,195 to 5,053 s each on 4 vCPUs (AMD EPYC, Intel Xeon).", "r²SCAN relaxation, 128 runs (163 atoms): 127 to 901 s each on 16 vCPUs (AMD EPYC, Intel Xeon).", "HSE06 single point, 4 runs (163 atoms): 440 to 866 s each on 16 vCPUs (AMD EPYC, Intel Xeon)."]}